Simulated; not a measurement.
{"what": "One Ar atom of 50 eV hits bare Cu(111), at 75° from the normal, as an ion from a plasma would", "aimed_at": "point 2 of an evenly scattered sequence, travelling at 36° from the x axis", "series": "Other records change one of the energy, the projectile, the angle, the aim and the surface.", "method": "Born–Oppenheimer dynamics on r²SCAN forces from plane-wave PAW DFT in VASP, at a cutoff of 400 eV, with the PAW files Cu and Ar_GW, the Γ point, Gaussian smearing of 0.2 eV and no dipole correction. Our script moved the atoms by velocity Verlet, with a varying time step. The slab was relaxed in r²SCAN, to forces of 0.03 eV/Å, and starts at rest, with no thermal or zero-point motion. The Ar arrives as a neutral atom with 50 eV far from the surface, and stands for an ion that has been neutralised on its way in. The atoms at the slab's back are on weak springs, with friction and a mass of at least 16 daltons, so that they take up the shock as a deep solid would. Atoms over 5.2 Å to the side of the first contact have a weaker friction, which takes up what would have spread sideways, unless the projectile has touched them or they're off their sites. Spin-polarised states are tried as atoms come loose, but only for H and for those with two or more unpaired electrons when free, and not always for fast ones, which can be taken out from 1 Å beyond a bond's length. If a trial's state is lower, and the atom or group that gains the moment is loose, that gets the difference back as motion, having been pulled back by too high a state. Otherwise the difference is lost. Whatever comes clear of the slab is taken out of the cell, and its energy is corrected for the rest of its way by calculating it and the slab apart. The run ends 60 fs after the last atom had 1 eV or was on its way out, or at a limit of time or steps. It goes on for up to 510 fs after the hardest collision while a halogen, or a projectile heavier than He, is driven in and most of the energy is potential, since it may then rebound. If a bond has changed, an atom other than H is over 2 Å from its place, or the slab has gained or lost an atom, it's then relaxed with its back held, which is a sudden quench.", "surface": "The slab was cut from the bulk crystal, with 5 atomic layers. The lowest 2 are held at the bulk's places. For this impact it was repeated sideways, to 2.58 times the area. The cell is Cu₁₅₅, over 170 Å², and 8.2 Å thick. Here only 31 atoms count as its back, and the rest are free.", "known_errors": "This is one trajectory, and no yield or mean. The first collision changes smoothly with the aim and the energy, but what leaves and what damage stays can change wholly with a shift of a few tenths of an Å, as a real surface's vibrations would bring. The surface is undamaged, where one under a plasma is soon disordered. The electrons stay in their ground state, so an ion's neutralisation energy and any heating of the electrons are left out. The usual cells' sizes and frictions were tested with the learned potential NEP89 and a ZBL repulsion, on 780 impacts of Ar at 25 to 75 eV on 13 surfaces, against cells of about 800 to 1,500 atoms, which for the amorphous ones were wider but no deeper. The projectile's fate was the same in 97%, and the energy that it kept differed by a mean 0.4% of the impact's. Where either cell lost an atom off its top, both lost as many in about 70%. The counts of broken bonds differed by 28% of their mean. In r²SCAN this method passed our check against measured scattering and trapping of noble gases on Pt and W, which doesn't test damage or sputtering. For Xe of 4 to 14 eV on Pt(111), the 89 of 96 trajectories that left at the measured angles lost a mean 47% of their energy, against 53% measured at 800 K (Rettner, Barker and Bethune, Phys. Rev. Lett. 67, 2183 (1991), read off a later replot). Their mean error was 11% of the loss, and 34% of its larger changes, of which 94% had the right sign. That met the mark that we had set beforehand. Of He atoms of 8, 15 and 25 eV on W(100), in a narrower cell of 64 atoms with the c(2×2) reconstruction, 0 of 32, 4 of 32, 9 of 32 weren't reflected, which a thin slab and a short run overstate, against 1%, 6%, 20% measured (van Gorkum and Kornelsen, Radiat. Eff. 52, 25 (1980)). That met the mark that we had set beforehand.", "doubts": ["Some of these results are doubtful; see the notes after them."], "depths": "Depths count down from the host's top, which is the highest atom of its own elements in the slab at rest, outside any loose molecule, and are negative above that. Bonds are judged by distance.", "first_atoms_near_the_line_of_flight_in_r²SCAN": [{"atom": "Cu", "depth_Å": 0.0, "off_the_line_by_Å": 1.68, "bonded_to": "9 Cu", "its_shortest_bond_Å": 2.51, "Bader_charge_e": -0.03}, {"atom": "Cu", "depth_Å": 0.0, "off_the_line_by_Å": 0.98, "bonded_to": "9 Cu", "its_shortest_bond_Å": 2.52, "Bader_charge_e": -0.03}, {"atom": "Cu", "depth_Å": 0.0, "off_the_line_by_Å": 0.3, "bonded_to": "9 Cu", "its_shortest_bond_Å": 2.51, "Bader_charge_e": -0.03}, {"atom": "Cu", "depth_Å": 0.0, "off_the_line_by_Å": 0.45, "bonded_to": "9 Cu", "its_shortest_bond_Å": 2.51, "Bader_charge_e": -0.03}], "outcome_in_r²SCAN": "The Ar is reflected, and keeps 47.69 eV (95.4% of its energy). Nothing else leaves within 210 fs. No bond is left broken or new.", "the_trajectory_in_r²SCAN": {"fs": 210, "steps": 188, "the_projectile's_greatest_depth_Å": -1.64, "its_closest_approaches_Å": {"Cu": 1.72}, "what_came_clear": [{"what": "Ar", "through": "the top", "clear_after_fs": 148, "kinetic_energy_far_away_eV": 47.69, "degrees_from_the_normal": 74, "turned_by_degrees": 31, "cost_of_the_rest_of_its_way_when_taken_out_eV": 0.05}], "greatest_kinetic_energy_of_one_of_the_slab's_atoms_eV": {"Cu": {"in_the_trajectory": 1.15, "from_a_head-on_collision_of_two_free_atoms": 47.4}}, "where_the_energy_is_at_the_end_eV": {"the_motion_of_all_that_left": 47.69, "the_motion_of_all_that_stayed": 0.69, "potential_energy": 0.67, "taken_up_by_friction": 0.58, "lost_by_the_total's_error": 0.36}, "some_steps": {"columns": ["fs", "the projectile's depth, Å", "its kinetic energy, eV", "its nearest atom, Å", "the slab's kinetic energy, eV", "the potential energy, eV"], "rows": [[0.8, -3.97, 50.03, "Cu 4.06", 0.0, -0.03], [5.0, -3.8, 50.05, "Cu 3.99", 0.0, -0.03], [9.2, -3.64, 50.02, "Cu 3.86", 0.0, -0.03], [13.4, -3.47, 49.98, "Cu 3.62", 0.0, -0.03], [17.6, -3.3, 49.93, "Cu 3.47", 0.0, -0.02], [21.8, -3.13, 49.87, "Cu 3.34", 0.0, 0.0], [25.9, -2.96, 49.81, "Cu 3.14", 0.0, 0.04], [30.1, -2.8, 49.7, "Cu 3.07", 0.0, 0.1], [59.7, -1.78, 47.17, "Cu 1.89", 0.14, 2.48], [74.4, -1.65, 44.76, "Cu 1.72", 0.82, 4.25], [85.8, -1.9, 46.62, "Cu 2.15", 1.46, 1.76], [115.9, -3.02, 47.8, "Cu 3.17", 0.62, 1.31], [145.8, -4.25, 47.75, "Cu 4.28", 0.7, 0.96], [185.9, null, null, null, 0.8, 0.7]]}}, "the_hardest_collision": {"about": "The step with the greatest force on the projectile, before anything had left. Its potential energy counts from the slab at rest and the projectile far away, and is a single point in each method on r²SCAN's structures. ", "fs": 74.4, "depth_Å": -1.65, "nearest_atom": "Cu", "distance_Å": 1.72, "r²SCAN_force_eV_per_Å": 15.6, "the_projectile's_kinetic_energy_eV": 44.76, "potential_energy_eV": {"r²SCAN": 4.25, "r²SCAN+rVV10": 4.05, "PBEsol": 3.93, "RPBE": 5.14}, "the_methods'_spread": "1.21 eV, which is 2% of the impact's energy"}, "starting_structure": {"about": "36 atoms at and beneath the first contact, relaxed in r²SCAN. All places are in Cartesian Å, with x and y from the aim, and z from the host's top. The line of flight crosses x = y = 0 at z = 2.00.", "cell": [[13.081, 5.035, 0.0], [-10.901, 8.811, 0.0], [0.0, 0.0, 22.2]], "atoms": ["Cu -1.43 -0.08 0.00", "Cu -1.44 -2.60 0.00", "Cu -3.61 -1.34 0.00", "Cu 0.75 -1.35 0.00", "Cu -3.61 1.17 0.00", "Cu -3.61 -3.86 0.00", "Cu 0.75 1.18 0.00", "Cu 0.75 -3.86 0.00", "Cu -1.44 2.43 0.00", "Cu -1.43 -5.11 0.00", "Cu -5.80 -0.09 0.00", "Cu -5.79 -2.60 0.00", "Cu 2.93 -0.08 0.00", "Cu 2.93 -2.60 0.00", "Cu -3.61 3.70 0.00", "Cu -2.16 -1.34 -2.08", "Cu 0.02 -0.08 -2.08", "Cu 0.03 -2.60 -2.08", "Cu -2.16 1.18 -2.08", "Cu -2.16 -3.86 -2.08", "Cu -4.33 -0.08 -2.08", "Cu -4.34 -2.60 -2.08", "Cu 2.21 -1.34 -2.08", "Cu 0.02 2.43 -2.08", "Cu 0.02 -5.12 -2.08", "Cu -4.34 2.43 -2.08", "Cu -4.33 -5.12 -2.08", "Cu 2.20 1.18 -2.08", "Cu 2.20 -3.87 -2.08", "Cu -6.52 -1.34 -2.08", "Cu -0.71 -1.34 -4.15", "Cu -2.89 -0.08 -4.16", "Cu -2.88 -2.60 -4.16", "Cu -0.70 1.18 -4.16", "Cu -0.70 -3.86 -4.16", "Cu -5.06 -1.34 -4.16"]}, "notes_on_the_results": {"doubts": ["The total energy's final error, of 0.36 eV (under 1% of the impact's energy), is over a tenth of the little that the projectile lost."]}, "run_times": ["r²SCAN relaxation in VASP (155 atoms): 2,697 s on 32 vCPUs (Intel Xeon).", "single points of a free atom or molecule in VASP, in several spin states (r²SCAN) (1 atoms): 32 s on 16 vCPUs (AMD EPYC).", "a leg of a r²SCAN trajectory in VASP, 4 runs (156 atoms): 1,671 to 12,253 s each on 32 vCPUs (AMD EPYC, Intel Xeon).", "single points in VASP (r²SCAN, r²SCAN+rVV10, PBEsol, RPBE), 2 runs (155 to 156 atoms): 1,386 to 1,553 s each on 32 vCPUs (AMD EPYC).", "single points of a free atom or molecule in VASP, in several spin states (r²SCAN, r²SCAN+rVV10, PBEsol, RPBE) (1 atoms): 54 s on 16 vCPUs (AMD EPYC).", "r²SCAN single point in VASP, with Bader's charges by critic2 (155 atoms): 992 s on 32 vCPUs (Intel Xeon)."]}